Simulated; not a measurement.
{"formula": "Ga2TiO5", "space_group": "Cmcm", "property": "Seebeck coefficient against doping and temperature", "of": {"carriers": "holes"}, "method": {"name": "Boltzmann equation at a constant relaxation time, on r²SCAN's bands with spin–orbit coupling", "program": "The DFT code and BoltzTraP2 26.3.1", "known_error": "In our only tests with gaps over 1 eV in r²SCAN, on three oxides and TiCoSb, whose gaps reach 2.2 eV, it fell short of all 14 measured coefficients, typically by a third. Our checks add no k-points between the lines that a note describes, so a value can occasionally be off by several times what they show, above all where many bands cross near an edge, as in a supercell."}, "notes": ["Each mass is that of one parabolic band with as many holes and the same conductivity or Seebeck coefficient.", "The values without an axis are for grains of all orientations side by side.", "While one sign of carrier conducts, the coefficient depends on how the relaxation time changes with energy, and not on its length. The second set of values has scattering in proportion to the density of states, which in doped crystals missed measurements by more, nearly always falling short, and sometimes had the wrong sign.", "Doping only moves the Fermi level in the static crystal's bands, which is crude at 10²¹ per cm³. Phonon drag and polarons are left out, and whether the crystal can be so doped or so heated isn't calculated.", "The remaining notes are on the crystal's structure and ground state.", "In a wide-gap oxide of Ti, V, Nb, Ta, Mo or W, the gap in r²SCAN is typically 0 to 15% below the measured edge of absorption, by our tests."], "caution": "Some of these results are doubtful; see the notes after them.", "values": {"net_doping_per_cm3": [1e+18, 1e+19, 1e+20, 1e+21], "seebeck_coefficient_microvolt_per_K": {"300 K": [658, 460, 264, 94], "600 K": [748, 550, 353, 170], "900 K": [809, 610, 413, 224]}, "seebeck_coefficient_with_scattering_by_density_of_states_microvolt_per_K": {"300 K": [619, 421, 226, 54], "600 K": [693, 494, 297, 107], "900 K": [743, 544, 346, 153]}, "seebeck_coefficient_by_axis_microvolt_per_K": {"a": {"300 K": [657, 458, 262, 89], "600 K": [747, 549, 352, 171], "900 K": [806, 607, 410, 220]}, "b": {"300 K": [649, 450, 256, 95], "600 K": [758, 560, 364, 190], "900 K": [845, 647, 450, 266]}, "c": {"300 K": [663, 465, 269, 96], "600 K": [746, 547, 350, 163], "900 K": [797, 599, 401, 209]}}, "conductivity_over_relaxation_time_1e18_per_ohm_m_s": {"300 K": [0.018, 0.18, 1.8, 15], "600 K": [0.015, 0.15, 1.4, 13], "900 K": [0.011, 0.11, 1.1, 10]}, "conductivity_over_relaxation_time_by_axis_1e18_per_ohm_m_s": {"a": {"300 K": [0.022, 0.22, 2.2, 18], "600 K": [0.017, 0.17, 1.7, 15], "900 K": [0.013, 0.13, 1.3, 12]}, "b": {"300 K": [0.0089, 0.088, 0.86, 6.9], "600 K": [0.0069, 0.069, 0.68, 6.1], "900 K": [0.0059, 0.059, 0.59, 5.6]}, "c": {"300 K": [0.025, 0.25, 2.4, 22], "600 K": [0.02, 0.2, 2.0, 18], "900 K": [0.015, 0.15, 1.5, 13]}}, "fermi_level_below_the_valence_band_top_eV": {"300 K": [-0.14, -0.08, -0.01, 0.08], "600 K": [-0.33, -0.21, -0.09, 0.05], "900 K": [-0.56, -0.38, -0.2, -0.01]}, "conductivity_mass_in_electron_masses": {"300 K": [1.5, 1.5, 1.5, 1.8], "600 K": [1.9, 1.9, 1.9, 2.2], "900 K": [2.5, 2.5, 2.5, 2.7]}, "seebeck_mass_in_electron_masses": {"300 K": [3.6, 3.6, 3.5, 3.3], "600 K": [3.6, 3.6, 3.6, 3.7], "900 K": [3.8, 3.8, 3.8, 3.9]}, "highest_power_factor_over_relaxation_time_1e10_W_per_m_K2_s": {"300 K": 16, "600 K": 37, "900 K": 51}, "doping_at_that_power_factor_per_cm3": {"300 K": 4e+20, "600 K": 1e+21, "900 K": 1e+21}, "seebeck_coefficient_at_that_power_factor_microvolt_per_K": {"300 K": 162, "600 K": 170, "900 K": 224}, "gap_of_these_bands_eV": 3.39}, "structure": {"cell": {"a": 3.618, "b": 9.808, "c": 9.999}, "sites": [["Ga", "8f", 0, 0.1375, 0.0577], ["Ti", "4c", 0, 0.8217, 0.25], ["O", "4c", 0, 0.2507, 0.25], ["O", "8f", 0, 0.0459, 0.6186], ["O", "8f", 0, 0.3076, 0.5751]], "relaxed_in": "r²SCAN", "starting_structure": "a calculated one from the Materials Project"}, "ground_state": {"method": "r²SCAN", "program": "dft", "energy_above_hull_meV_per_atom": 43, "magnetic_order": "none"}, "notes_on_the_results": {"notes": ["The bands have a gap of 3.39 eV, against a gap of 3.39 eV without spin–orbit coupling.", "Within 0.3 eV of their top, the valence bands have maxima at a point near k = (0.43, 0.65, 0) (4 valleys), at Γ (one valley, 0.09 eV lower), at the zone-boundary point k = (0.5, 0.5, 0) (2 valleys, 0.15 eV lower), at Γ (one valley, 0.18 eV lower) and further off at other points. Here k is in the reciprocal axes of the conventional cell. Valleys with a barrier of under 15 meV between them count as one. Where two bands cross, the interpolation can make the crossing look like a valley.", "The sums count the calculated bands' states within 1.2 eV of the band edges, with BoltzTraP2's limit on the Fermi function's argument (fd._FD_XMAX) set to 60. For the second set, our script finds the mean squared velocity at each energy in bins of 0.005 meV, on up to eight randomly shifted k-meshes.", "BoltzTraP2 interpolated the bands from 537 k-points that symmetry leaves distinct, and misses further points near the edges by about 1 meV. The crystal's lattice planes lie up to 10.0 Å apart, so each k-point near a band edge was put on a line of 12 across the zone, at right angles to those planes. As a check, the sums were repeated with lines of half as many, and with a Fourier series that is smoother from one line to the next, each time with other random shifts. That changes the given tables of Seebeck coefficients and conductivities by 2% or less, with a coefficient's size taken as at least 86 μV/K and at most 500.", "The highest power factor is sought among the dopings of 10¹⁷ to 10²¹ per cm³ that give the coefficient the carriers' own sign, and leave the Fermi level within 0.5 eV of the gap. At 600 and 900 K it is still rising at one of those limits."]}, "run_times": {"this_property": ["r²SCAN+SOC single point with band energies, 3 runs (16 atoms, 80 k-points): from 8 s (bands at 5 k-points) to 35 s (bands at 161 k-points) on 16 vCPUs (AMD EPYC), summing to 66 s.", "r²SCAN+SOC single point with band energies, 2 runs (16 atoms, 80 k-points): 1.7 min (bands at 178 k-points) and 5.1 min (bands at 179 k-points) on 16 vCPUs (Intel Xeon).", "BoltzTraP2, band interpolation and Boltzmann transport, 3 runs (16 atoms, 16 bands): from 30 s (286 irreducible k-points) to 34 s (537 irreducible k-points) on 4 vCPUs (AMD EPYC), summing to 96 s.", "BoltzTraP2, band interpolation and search for valleys (16 atoms, 16 bands, 186 irreducible k-points): 4 s on 4 vCPUs (AMD EPYC).", "Together these used 2.2 vCPU-hours."]}}